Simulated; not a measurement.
{"formula": "Ce2ZrGeN5", "space_group": "Cmc2_1", "property": "magnetic ground state among collinear orders", "method": {"name": "r²SCAN", "program": "dft", "known_error": "On compounds of Ce, Yb and the actinides in our tests, it told rightly whether a magnet has a net moment or is an antiferromagnet in 29 of 41, and gave moments to 30 of 43 that have no magnetic order. Its competing phases and elements may have used any of our builds. Put on one zero, their energies agreed within 0.13 meV per atom in nine of ten, but about one magnetic run in fifty ended in another state."}, "notes": ["The moments are spins alone, and a site's is that within a sphere whose radius is about 0.4 of its atom's shortest bond.", "A label such as Ce1 counts that element's sites, in the structure's order.", "The polarisation is averaged over about 0.1 eV.", "r²SCAN leaves the 4f electron of trivalent Ce at the Fermi level, which can make an insulator a metal. A partly filled 4f shell has several states in r²SCAN, and a calculation can end in one that is up to 0.1 eV per atom above the lowest.", "r²SCAN can give a metal moments that are too large, or that the real one lacks, and can choose the wrong order.", "The moment on Ce is the spin alone, without the orbital moment, which opposes the spin and is usually larger."], "caution": "Some of these results are doubtful; see the notes after them.", "values": {"magnetic_order": "ferrimagnetic", "kind_of_order_is_decided_in_this_method": true, "net_moment_μB_per_formula_unit": 0.15, "magnetisation_T": 0.014, "site_moments_μB": {"Ce1": [0.54, -0.54], "Ce2": [0.2, 0.1]}, "spin_polarisation_at_fermi_level_percent": 14, "list_of_orders": [{"order": "spins opposed in half of the Ce1–Ce2 pairs at 3.64 Å, half at 3.85 Å, half at 4.90 Å, half at 5.49 Å, none of the Ce1–Ce1 pairs at 6.19 Å and none of the Ce2–Ce2 pairs at 6.32 Å", "energy_meV_per_magnetic_atom": -21}, {"order": "spins opposed in none of the Ce1–Ce2 pairs at 3.64 Å, all at 3.85 Å, none at 4.90 Å, none at 5.49 Å, none of the Ce1–Ce1 pairs at 6.19 Å and all of the Ce2–Ce2 pairs at 6.32 Å", "energy_meV_per_magnetic_atom": -2.9}, {"order": "spins opposed in all of the Ce1–Ce2 pairs at 3.64 Å, all at 3.85 Å, all at 4.90 Å, none at 5.49 Å, all of the Ce1–Ce1 pairs at 6.19 Å and all of the Ce2–Ce2 pairs at 6.32 Å", "energy_meV_per_magnetic_atom": -1.7}, {"order": "parallel spins", "energy_meV_per_magnetic_atom": 0}]}, "structure": {"cell": {"a": 3.278, "b": 13.866, "c": 10.418}, "sites": [["Ce", "4a", 0, 0.1207, 0], ["Ce", "4a", 0, 0.1357, 0.4224], ["Zr", "4a", 0, 0.2174, 0.705], ["Ge", "4a", 0, 0.4972, 0.2324], ["N", "4a", 0, 0.0518, 0.6649], ["N", "4a", 0, 0.2882, 0.058], ["N", "4a", 0, 0.2966, 0.3459], ["N", "4a", 0, 0.3693, 0.6959], ["N", "4a", 0, 0.496, 0.9121]], "relaxed_in": "r²SCAN", "starting_structure": "a calculated one from the Alexandria database"}, "ground_state": {"method": "r²SCAN", "program": "dft", "energy_above_hull_meV_per_atom": 8}, "notes_on_the_results": {"notes": ["By their coarse meshes of k-points, the list's energies can be several meV off.", "Spins are parallel out to 6.19 Å, and opposed in all of the Ce1–Ce1 pairs at 6.53 Å and in none at 6.56 Å. That leaves out the Ce atoms with smaller moments. The pairs that N bridges at over 140° are Ce–N–Ce at 4.90 Å (156°) and 5.49 Å (176°), all parallel.", "This is the lowest state found from 15 collinear starts. The list's distances and energies, per magnetic atom, are from rougher runs with fewer k-points, on the structure relaxed from parallel spins. The order that ends lowest has none of Ce1–Ce2 at 3.64 Å, all at 3.85 Å, none at 4.90 Å, none at 5.49 Å and none of Ce1–Ce1 at 6.19 Å opposed. With the two compared states relaxed and with the full k-points, this state lies 29 meV per magnetic atom below parallel spins. The list leaves out further states, from +1.5 up. The atoms that count as magnetic here are half of the Ce."]}}